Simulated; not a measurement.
{"formula": "BaRh2Ge2", "space_group": "I4/mmm", "property": "plasma frequency and Fermi velocity", "method": {"name": "r²SCAN", "program": "The DFT code and BoltzTraP2 26.3.1", "known_error": "In our tests on 28 metals, its plasma frequencies missed the measured ones by 13% in the median and were mostly too high, most of all in the magnets Fe and FeSn, at 1.7 and 2.6 times the measured."}, "notes": ["BoltzTraP2 interpolated the bands from 525 irreducible k-points. The sums over the Fermi surface are at 300 K, without spin–orbit coupling. The plasma frequency is Drude's, unscreened. All electrons are taken to have one mean free path λ, which isn't calculated. Correlations that make electrons heavier are left out."], "caution": "The crystal's structure or ground state is in some doubt; see the notes after the results.", "values": {"plasma_frequency_eV": 3.15, "rms_fermi_velocity_1e5_m_per_s": 6.05, "resistivity_times_mean_free_path_1e-16_ohm_m2": 31.2, "lowest_plasma_frequency_eV": 2.72, "highest_plasma_frequency_eV": 3.88, "resistivity_times_mean_free_path_along_best_axis_1e-16_ohm_m2": 24.2, "resistivity_times_mean_free_path_along_worst_axis_1e-16_ohm_m2": 36.4}, "structure": {"cell": {"a": 4.186, "c": 12.217}, "sites": [["Ba", "2a", 0, 0, 0], ["Rh", "4d", 0, 0.5, 0.25], ["Ge", "4e", 0, 0, 0.3513]], "relaxed_in": "r²SCAN", "starting_structure": "a calculated one from the Materials Project"}, "ground_state": {"method": "r²SCAN", "program": "dft", "energy_above_hull_meV_per_atom": 0, "magnetic_order": "none"}, "notes_on_the_results": {"notes": ["The plasma frequency is 2.72 eV in the ab plane and 3.88 along c, with a root mean square of 3.15.", "The resistivity times λ is 36.4 × 10⁻¹⁶ Ω m² in the ab plane and 24.2 along c, with a harmonic mean of 31.2.", "The remaining notes are on the crystal's structure and ground state.", "Learned potentials relaxed some other structures of this formula and put them higher, and DFT didn't calculate them, so one may still be lower."]}, "run_times": {"this_property": ["r²SCAN single point with band energies, 4 runs (5 atoms, 400 k-points): from 9 s (bands at 87 k-points) to 20 s (bands at 320 k-points) on 4 vCPUs, summing to 58 s.", "r²SCAN single point with band energies (5 atoms, 400 k-points, bands at 525 k-points): 7 s on 16 vCPUs (AMD EPYC).", "BoltzTraP2, band interpolation and Boltzmann transport, 3 runs (5 atoms, 5 bands): from 5 s (87 irreducible k-points) to 5 s (525 irreducible k-points) on 4 vCPUs (AMD EPYC), summing to 15 s.", "Together these used 6.7 vCPU-minutes."]}}